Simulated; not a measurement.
{"formula": "HfCoRhSn", "space_group": "F-43m", "property": "relaxed structure and formation energy", "method": {"name": "r²SCAN", "program": "dft", "known_error": "On magnetic metals in our tests, it missed measured formation enthalpies by 0.08 eV per atom and volumes by 2% on average. Its competing phases and elements may have used any of our builds. Put on one zero, their energies agreed within 0.13 meV per atom in nine of ten, but about one magnetic run in fifty ended in another state."}, "notes": ["A learned potential took the relaxation's first steps, and DFT finished it. No distortion of lower symmetry was looked for, except any that an order of spins or orbitals brings, so the crystal may be unstable against one.", "The values with spin–orbit coupling rest on a further run, with no atom moved and the spins started along c. All the others leave it out.", "The hull is built from a list of measured and predicted phases of these elements, in the same method. Most of those were relaxed by a learned potential and then loosely by DFT, which in a few left the potential's cell as it was.", "In our tests the cohesive energies of 22 transition metals missed by 0.4 eV per atom on average, and a compound carries its elements' errors in proportion.", "The states at the Fermi level are averaged over about 0.1 eV.", "Our list of phases has no other structure of this formula, so none was compared.", "r²SCAN puts the magnetic metals Cr, Fe and Co too low in energy beside many of their compounds, so one that has been made can seem unstable, most of all where that element is among its competing phases. In our tests, the formation energies of CoSb, Co₂P, Zr₂Co, HfCo₂, FeGe, FeSi and Cr₃Si lay about 0.1 to 0.2 eV per atom above measured ones, but those of Pt's alloys with Cr or Fe (CrPt₃, FePt, FePt₃ and Fe₃Pt) lay about as far below. r²SCAN puts grey tin, the reference for Sn, about 0.1 eV per atom too far below white tin, the metal (against the real difference in Mehl et al., arXiv:2010.07168). So a metal's formation energy can be about 0.1 eV too high for each Sn atom, as our fit to measured intermetallics also finds, with a wide scatter. That changes its energy above the hull only where elemental Sn is a competing phase.", "r²SCAN can give a metal moments that are too large, or that the real one lacks, and can choose the wrong order."], "values": {"formation_energy_eV_per_atom": -0.618, "energy_above_hull_meV_per_atom": 4, "cohesive_energy_eV_per_atom": 5.57, "band_gap_eV": 0.0, "states_at_fermi_level_per_eV_per_atom": 0.15, "unenhanced_sommerfeld_coefficient_mJ_per_K2_per_mol_of_atoms": 0.36, "density_g_per_cm3": 11.77, "volume_Å3_per_atom": 16.19, "magnetic_order": "ferromagnetic", "kind_of_order_is_decided_in_this_method": true, "net_moment_μB_per_formula_unit": 2.0, "formation_energy_with_spin_orbit_eV_per_atom": -0.617, "band_gap_with_spin_orbit_eV": 0.0, "states_at_fermi_level_with_spin_orbit_per_eV_per_atom": 0.15, "dimensions_of_bonding": 3, "is_polar": false, "nearest_neighbours_Å": {"Co–Sn": 2.76, "Hf–Co": 2.76, "Hf–Rh": 2.76}, "neighbours": {"Hf": "4 Rh at 2.76 Å, 4 Co at 2.76 Å and 6 Sn at 3.19 Å", "Co": "4 Hf at 2.76 Å, 4 Sn at 2.76 Å and 6 Rh at 3.19 Å", "Rh": "4 Hf at 2.76 Å, 4 Sn at 2.76 Å and 6 Co at 3.19 Å", "Sn": "4 Co at 2.76 Å, 4 Rh at 2.76 Å and 6 Hf at 3.19 Å"}, "lowest_mixture_of_other_formulas": [{"formula": "Hf2Rh3Sn2", "space_group": "R3m", "share_of_atoms": 0.583, "formation_energy_eV_per_atom": -0.844, "structure_is_by_analogy": true}, {"formula": "Co2HfSn", "space_group": "Fm-3m", "share_of_atoms": 0.333, "formation_energy_eV_per_atom": -0.39, "structure_is_from": "the Materials Project"}, {"formula": "Co", "share_of_atoms": 0.083}], "energy_above_that_mixture_meV_per_atom": 4}, "structure": {"cell": {"a": 6.374}, "sites": [["Hf", "4a", 0, 0, 0], ["Co", "4c", 0.25, 0.25, 0.25], ["Rh", "4d", 0.75, 0.75, 0.75], ["Sn", "4b", 0.5, 0.5, 0.5]], "relaxed_in": "r²SCAN", "before_relaxation": {"source": "a calculated one from the Alexandria database", "space_group": "F-43m", "cell": {"a": 6.396}, "sites": [["Hf", "4a", 0, 0, 0], ["Co", "4c", 0.25, 0.25, 0.25], ["Rh", "4d", 0.75, 0.75, 0.75], ["Sn", "4b", 0.5, 0.5, 0.5]]}}, "notes_on_the_results": {"notes": ["The formation energy is relative to hcp Hf, ferromagnetic fcc Co (lower in r²SCAN than its usual form), fcc Rh and grey Sn.", "It has no gap, as the valence and conduction bands overlap, by at least 0.58 eV.", "With spin–orbit coupling it has no gap, as the valence and conduction bands, of both spins together, overlap by at least 0.57 eV. Without it there is none, as they overlap by at least 0.58 eV. The two overlaps come from different k-points, so a change in them needn't all be the coupling's."]}, "run_times": {"relaxation_and_ground_state": ["The learned potential PET-OMat, first guess at the structure, which DFT may not use (4 atoms): 6 s on 4 vCPUs (AMD EPYC).", "r²SCAN single point, 8 runs: from 6 s (4 atoms, 8×8×8 k-mesh, light settings) to 39 s (16 atoms, 128 k-points, spin-polarised, light settings) on 4 vCPUs (AMD EPYC), summing to 2.3 min.", "r²SCAN single point, 2 runs (spin-polarised): 27 s (8 atoms, 2,048 k-points) and 53 s (16 atoms, 1,024 k-points) on 16 vCPUs (AMD EPYC).", "r²SCAN relaxation (4 atoms, 8×8×8 k-mesh, spin-polarised, 4 steps): 13 s on 4 vCPUs (AMD EPYC).", "r²SCAN relaxation, 4 runs (spin-polarised): from 11 s (4 atoms, 15×15×15 k-mesh, 2 steps) to 36 s (8 atoms, 2,048 k-points, 4 steps) on 16 vCPUs (AMD EPYC), summing to 77 s.", "r²SCAN single point with band energies, 3 runs (4 atoms, 16×16×16 k-mesh, spin-polarised): from 27 s (bands at 16 k-points) to 35 s (bands at 132 k-points) on 4 vCPUs (AMD EPYC), summing to 89 s.", "r²SCAN single point with band energies (4 atoms, 16×16×16 k-mesh, bands at 378 k-points, spin-polarised): 19 s on 16 vCPUs (AMD EPYC).", "r²SCAN single point with density of states (4 atoms, 13×13×13 k-mesh, spin-polarised): 25 s on 4 vCPUs (AMD EPYC).", "r²SCAN+SOC single point with density of states (4 atoms, 13×13×13 k-mesh): 35 s on 16 vCPUs (AMD EPYC).", "r²SCAN+SOC single point with band energies (4 atoms, 13×13×13 k-mesh, bands at 14 k-points): 1.8 min on 4 vCPUs (AMD EPYC).", "Together these used 82 vCPU-minutes."]}}